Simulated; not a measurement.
{"series": "Guests making the same hops into vacancies of amorphous MoN, in which only the guest changes", "guest": "Re", "host": "amorphous MoN", "what": "One Re atom on a site of Mo, hopping into a vacancy of that site's element beside it. A real glass needn't diffuse by vacancies, which can close up, above all when it's warm.", "method": "Plane-wave PAW DFT in our DFT code, in neutral cells at the host's own lattice, with a Gaussian smearing of 0.1 eV and no vibrational terms. r²SCAN relaxed the atoms to about 0.025 eV/Å, and ran climbing-image elastic bands to 0.06, at the one k-point (¼, ¼, ¼) and without the program's default test that a top has only one unstable direction. Its energies are single points with a search for lower electronic states, on a shifted 2×2×2 mesh, with a smooth cutoff centred on 510 eV, and are extrapolated to no smearing. PBEsol and RPBE have the same structures, scaled to the host's volume in that functional, with no relaxation or search of their own, so a very low barrier can come out negative. They start from r²SCAN's state, or for a foreign guest from V to Ni afresh, with a moment on it.", "search": "The learned potential PET-MAD-S 1.6 tried 24 random vacancies, each with up to three of its nearest like atoms. 24 stayed open at both ends of a hop with a barrier, and each took its easiest such hop. r²SCAN ran 12 of them for the host's own atom, and these are among those that it confirmed. So they aren't a fair sample of all its sites, and probably favour that atom over a guest. A guest starts from that atom's band. The potential also relaxed three bowed paths for it, and r²SCAN ran the lowest that went another way, if that was about as low. Other neighbours' hops, and the vacancy's way back round the guest, weren't tried.", "definitions": "The substitution energy is that of exchanging a host atom for the guest, with both elements as reservoirs. It and the binding count from any lower state to which the host relaxed once its atom was put back (host_settled_by_eV). A vacancy's formation energy is against its own element too. The binding is positive where the guest makes the vacancy cheaper to form. The barrier is the path's top over its start. The activation over the host's own atom is the guest's barrier, less that atom's on the same hop and less the binding. An element's reference is its crystal, relaxed in each functional: hexagonal close-packed Re; body-centred cubic Mo. A rate is (kT/h) exp(−barrier/kT), with that prefactor assumed, for a guest that is already at the start. It ignores the hop back, and so is no rate of diffusion. Neighbours lie within 0.45 Å of the sum of the two covalent radii. Charges and volumes are Bader's, and are null where the program warned of unstable basins at or beside the guest, and for Be, whose charges proved erratic. Moments are Hirshfeld's, and in a host that is otherwise no magnet a small one on the cell alone may be an artefact. atoms_near lists those within 3.6 Å of the guest, by their x, y and z from it in Å. band is at the one k-point, and gives each image's distance of the guest from its start in Å, and its energy in eV. Of the other bands, an unfinished one was usually stopped as too high, so its top is no saddle, and one to no well ends under 0.05 eV below its top. band's_warnings are the program's own codes. estimated_change_at_a_relaxed_volume_eV comes from the pressures and the bulk modulus, and isn't included in any value.", "lab_check": "This sort of host hasn't been checked. In metallic glasses, changes between guests in the main method's mean activation over the host's own atom missed those in measured activation energies of diffusion by 105% of their size.", "known_errors": "Sites differ, and one guest's barriers in one host scatter by a median 60% of their mean. A missed path leaves a barrier too high. Twice as many bowed paths from another seed moved 48 barriers by a mean of 0.000 eV (0.0% of their mean size). Going from the one k-point to the mesh moved 1309 barriers of voids and vacancies by a mean of 0.05 eV (5% of their mean size), and a 3×3×3 mesh then moved 16 voids' barriers by a mean of 0.02 eV (1% of their mean size). VASP's r²SCAN, on the same structures, differed from 23 barriers by a mean of 0.005 eV (0.5% of their mean size). The test of a top's order left 13 voids' barriers unchanged, 12 of them in metallic glasses. Three more, in trial cells of nitrides, gave no comparison, as the repeat found a lower start. No larger cell was tried.", "the_host": {"cells": "3 periodic cells with no surface, chosen from four or five for a low energy and no strong Bragg peak, though so small a cell can be partly ordered or demixed. Learned potentials quenched them from the melt (NEP89, under 1 GPa, at about 400 K/ps; PET-MAD-S 1.6 at about 200 K/ps), with springs to keep hot anions from pairing. The learned PET-MAD-S 1.6 annealed each briefly and kept whichever of 430 or more local disturbances, swaps of unlike atoms among them, lowered it, and r²SCAN relaxed it to about zero stress. Such a glass can still settle further, and a deposited film can be more porous, less pure or crystalline.", "atoms_in_a_cell": {"Mo": 56, "N": 56}, "in_r²SCAN_without_spin": {"density_g_cm3": 7.95, "one_cell's_rough_bulk_modulus_GPa": 240, "states_at_the_Fermi_level_per_eV_and_atom": 0.39, "mean_Bader_charges_e": {"Mo": 1.4, "N": -1.4}}}, "over_the_hops": {"on_Mo_sites": {"substitution_energy_eV": {"count": 4, "mean": {"r²SCAN": 1.01, "RPBE": 1.0}, "r²SCAN's_range": [0.83, 1.2], "r²SCAN's_standard_error": 0.08, "methods'_agreement_beyond_0.05_eV": {"on_each_member's_sign": {"agree": 4, "disagree": 0}, "on_each_pair's_order": {"agree": 6, "disagree": 0}}}, "binding_to_the_vacancy_eV": {"count": 1, "mean": {"r²SCAN": 0.28, "PBEsol": 0.23, "RPBE": 0.27}, "methods'_agreement_beyond_0.05_eV": {"on_each_member's_sign": {"agree": 1, "disagree": 0}}}, "barrier_eV": {"count": 4, "mean": {"r²SCAN": 1.36, "PBEsol": 1.37, "RPBE": 1.3}, "r²SCAN's_range": [1.01, 1.92], "r²SCAN's_standard_error": 0.2, "methods'_agreement_beyond_0.05_eV": {"on_each_member's_sign": {"agree": 4, "disagree": 0}, "on_each_pair's_order": {"agree": 5, "disagree": 0, "too_close_to_tell": 1}}}, "activation_over_the_host's_own_atom_eV": {"count": 1, "mean": {"r²SCAN": -0.09, "PBEsol": -0.15, "RPBE": -0.08}, "methods'_agreement_beyond_0.05_eV": {"on_each_member's_sign": {"agree": 1, "disagree": 0}}}}}, "hops": [{"hop": 1, "cell": 1, "between_sites_of": "Mo", "no_binding": "Beside the vacancy the guest led to an arrangement that is lower for the host's own atom too, and that gain would count as binding.", "barrier_eV": {"r²SCAN": 1.17, "PBEsol": 1.32, "RPBE": 1.19}, "end_over_start_eV": {"r²SCAN": -0.76, "PBEsol": -0.65, "RPBE": -0.56}, "substitution_energy_eV": {"r²SCAN": 0.92, "PBEsol": 0.96, "RPBE": 0.93}, "barrier_of_the_host's_own_atom_eV": {"r²SCAN": 0.97, "PBEsol": 1.08, "RPBE": 1.12}, "vacancy's_formation_energy_with_no_guest_eV": {"PBEsol": 2.92, "RPBE": 2.32}, "log10_of_the_hop's_rate_per_s": {"100 °C": {"r²SCAN": -2.9, "PBEsol": -5.0, "RPBE": -3.2, "spread": 2.1}, "400 °C": {"r²SCAN": 4.4, "PBEsol": 3.3, "RPBE": 4.2, "spread": 1.1}}, "in_r²SCAN": {"with_no_vacancy": {"distance_from_the_site_Å": 0.1, "neighbours": {"Mo": {"count": 11, "shortest_Å": 2.64, "mean_Å": 3.03}, "N": {"count": 4, "shortest_Å": 2.07, "mean_Å": 2.08}}, "charge_e": 0.89, "volume_Å³": 13.9, "moment_μB": 0.0}, "at_the_start": {"neighbours": {"Mo": {"count": 9, "shortest_Å": 2.78, "mean_Å": 2.96}, "N": {"count": 4, "shortest_Å": 2.0, "mean_Å": 2.06}}, "charge_e": 0.97, "volume_Å³": 14.7, "moment_μB": 0.0, "atoms_near": "N 1.69 -0.23 -1.04; N -1.48 -1.31 -0.36; N 0.68 -1.13 1.60; N 0.29 2.06 -0.48; Mo 0.36 0.66 2.68; Mo 2.59 -0.70 0.94; Mo -2.84 0.26 0.09; Mo 0.64 -0.10 -2.84; Mo -1.15 1.95 -1.87; Mo -0.84 -2.56 1.26; Mo 0.15 -2.51 -1.61; Mo -1.80 -0.93 -2.34; Mo 1.67 2.64 0.92; N -2.27 -1.42 2.18; N 0.25 2.64 2.34; N -2.73 2.14 -0.73; N 0.74 -3.51 0.05"}, "at_the_top": {"neighbours": {"Mo": {"count": 9, "shortest_Å": 2.56, "mean_Å": 3.06}, "N": {"count": 4, "shortest_Å": 2.01, "mean_Å": 2.05}}, "charge_e": 1.13, "volume_Å³": 13.9, "moment_μB": 0.0}, "moving_most_across_the_top": "the guest", "at_the_end": {"neighbours": {"Mo": {"count": 9, "shortest_Å": 2.7, "mean_Å": 2.98}, "N": {"count": 4, "shortest_Å": 2.04, "mean_Å": 2.08}}, "charge_e": 0.86, "volume_Å³": 15.2, "moment_μB": 0.0}, "jump_Å": 3.03, "neighbours_left_behind": 10, "other_atoms_that_moved_over_1_Å": ["Mo 1.1"], "band": [[0.0, 0.0], [0.1, 0.45], [0.2, 0.57], [0.2, 0.92], [0.4, 1.01], [0.7, 1.1], [1.2, 0.68], [1.4, 0.92], [1.8, 0.81], [2.5, -0.02], [3.0, -0.8]], "moved_with_spin": false, "rise_in_the_cell's_pressure_from_start_to_top_GPa": 0.14, "estimated_change_at_a_relaxed_volume_eV": {"barrier": 0.0}}}, {"hop": 2, "cell": 1, "between_sites_of": "Mo", "no_binding": "Beside the vacancy the guest led to an arrangement that is lower for the host's own atom too, and that gain would count as binding.", "barrier_eV": {"r²SCAN": 1.01, "RPBE": 1.0}, "end_over_start_eV": {"r²SCAN": -0.13, "PBEsol": -0.23, "RPBE": -0.02}, "substitution_energy_eV": {"r²SCAN": 1.08, "PBEsol": 1.11, "RPBE": 1.09}, "barrier_of_the_host's_own_atom_eV": {"r²SCAN": 1.17, "PBEsol": 1.1, "RPBE": 1.17}, "vacancy's_formation_energy_with_no_guest_eV": {"r²SCAN": 1.93, "PBEsol": 2.22, "RPBE": 1.52}, "log10_of_the_hop's_rate_per_s": {"100 °C": {"r²SCAN": -0.7, "PBEsol": -1.0, "RPBE": -0.6, "spread": 0.4}, "400 °C": {"r²SCAN": 5.6, "PBEsol": 5.4, "RPBE": 5.7, "spread": 0.3}}, "in_r²SCAN": {"with_no_vacancy": {"distance_from_the_site_Å": 0.0, "neighbours": {"Mo": {"count": 6, "shortest_Å": 2.6, "mean_Å": 2.85}, "N": {"count": 6, "shortest_Å": 2.03, "mean_Å": 2.11}}, "charge_e": 1.55, "volume_Å³": 11.4, "moment_μB": 0.0}, "at_the_start": {"neighbours": {"Mo": {"count": 5, "mean_Å": 2.78}, "N": {"count": 6, "shortest_Å": 1.99, "mean_Å": 2.12}}, "charge_e": 1.61, "volume_Å³": 11.7, "moment_μB": 0.0, "atoms_near": "N -1.40 0.90 1.08; N -0.82 1.22 -1.49; N 0.71 -1.41 1.38; N 1.57 1.30 0.52; N -1.57 -1.47 -0.29; N 1.64 -0.97 -1.18; Mo 0.03 -2.21 -1.38; Mo 2.57 -0.84 0.65; Mo 0.84 0.18 -2.65; Mo 0.67 2.54 -0.98; Mo -2.52 -0.70 1.31; N -0.69 -1.37 -3.09; N 2.24 1.85 -2.07"}, "at_the_top": {"neighbours": {"Mo": {"count": 7, "shortest_Å": 2.78, "mean_Å": 3.06}, "N": {"count": 6, "shortest_Å": 1.85, "mean_Å": 2.18}}, "charge_e": 1.68, "volume_Å³": 12.5, "moment_μB": 0.0, "atoms_near": "N -1.71 0.52 0.47; N 1.90 0.70 -0.20; N -0.43 0.44 -1.99; N 0.93 -1.71 0.81; N 0.19 1.16 2.09; N -1.34 -2.06 -0.89; Mo 0.97 1.93 -1.75; Mo 1.17 2.47 0.82; Mo -2.44 -1.37 0.68; Mo -1.35 2.36 1.23; N 1.81 -1.62 -1.89; Mo 2.73 -1.44 -0.14; Mo -1.87 2.18 -1.79; Mo 0.18 -2.86 -1.96; Mo 0.98 -0.43 -3.35"}, "moving_most_across_the_top": "the guest", "at_the_end": {"neighbours": {"Mo": {"count": 7, "shortest_Å": 2.69, "mean_Å": 3.08}, "N": {"count": 5, "shortest_Å": 1.99, "mean_Å": 2.05}}, "charge_e": 1.66, "volume_Å³": 12.8, "moment_μB": 0.0}, "jump_Å": 2.58, "neighbours_left_behind": 7, "other_atoms_that_moved_over_1_Å": ["N 1.1"], "band": [[0.0, 0.0], [0.9, 1.05], [1.4, 0.59], [1.7, 0.5], [1.8, 0.6], [2.0, 0.44], [2.2, 0.31], [2.3, 0.49], [2.7, 0.42], [2.8, 0.07], [2.6, -0.05]], "moved_with_spin": false, "rise_in_the_cell's_pressure_from_start_to_top_GPa": -0.33, "estimated_change_at_a_relaxed_volume_eV": {"barrier": 0.0}}}, {"hop": 3, "cell": 2, "between_sites_of": "Mo", "no_binding": "Beside the vacancy the guest led to an arrangement that is lower for the host's own atom too, and that gain would count as binding.", "doubts": ["Some of these results are doubtful; see the notes after them."], "barrier_eV": {"r²SCAN": 1.92, "PBEsol": 1.86, "RPBE": 1.74}, "end_over_start_eV": {"r²SCAN": 0.4, "PBEsol": 0.37, "RPBE": 0.28}, "substitution_energy_eV": {"r²SCAN": 0.83, "PBEsol": 0.85, "RPBE": 0.82}, "barrier_of_the_host's_own_atom_eV": {"r²SCAN": 1.79, "PBEsol": 1.87, "RPBE": 1.65}, "vacancy's_formation_energy_with_no_guest_eV": {"r²SCAN": 1.06, "PBEsol": 1.34, "RPBE": 0.83}, "log10_of_the_hop's_rate_per_s": {"100 °C": {"r²SCAN": -13.1, "PBEsol": -12.3, "RPBE": -10.6, "spread": 2.5}, "400 °C": {"r²SCAN": -1.3, "PBEsol": -0.8, "RPBE": 0.1, "spread": 1.4}}, "in_r²SCAN": {"with_no_vacancy": {"distance_from_the_site_Å": 0.0, "neighbours": {"Mo": {"count": 9, "shortest_Å": 2.67, "mean_Å": 3.0}, "N": {"count": 4, "shortest_Å": 2.03, "mean_Å": 2.09}}, "charge_e": 0.86, "volume_Å³": 14.9, "moment_μB": 0.0, "cell's_moment_μB": 0.2}, "at_the_start": {"neighbours": {"Mo": {"count": 8, "shortest_Å": 2.65, "mean_Å": 3.04}, "N": {"count": 4, "shortest_Å": 1.98, "mean_Å": 2.06}}, "charge_e": 0.99, "volume_Å³": 15.7, "moment_μB": 0.0, "atoms_near": "N -0.13 -1.72 0.97; N 1.00 -1.33 -1.23; N -0.60 0.50 -1.92; N -0.43 2.05 0.37; Mo 1.34 1.81 1.41; Mo -1.95 -1.09 1.49; Mo -2.42 -0.31 -1.45; Mo 0.41 2.55 -1.47; N -2.83 0.71 1.18; Mo 0.09 -3.12 -0.75; Mo -1.55 1.87 2.12; Mo -0.17 -1.32 -3.03; N 2.59 -1.75 1.35; Mo 2.85 -1.83 -0.59; N 2.13 1.75 -2.24"}, "at_the_top": {"neighbours": {"Mo": {"count": 7, "shortest_Å": 2.6, "mean_Å": 2.98}, "N": {"count": 5, "shortest_Å": 2.06, "mean_Å": 2.17}}, "charge_e": 1.14, "volume_Å³": 14.1, "moment_μB": 0.0}, "moving_most_across_the_top": "the guest", "at_the_end": {"neighbours": {"Mo": {"count": 9, "mean_Å": 3.07}, "N": {"count": 5, "shortest_Å": 2.05, "mean_Å": 2.1}}, "charge_e": 1.16, "volume_Å³": 15.1, "moment_μB": 0.0, "cell's_moment_μB": 0.4}, "jump_Å": 2.52, "neighbours_left_behind": 8, "other_atoms_that_moved_over_1_Å": [], "band": [[0.0, 0.0], [0.2, 0.33], [0.0, 0.03], [0.2, 0.45], [1.2, 1.78], [1.3, 1.77], [1.3, 1.76], [1.4, 1.93], [1.6, 1.44], [2.4, 0.9], [2.5, 0.46]], "moved_with_spin": false, "rise_in_the_cell's_pressure_from_start_to_top_GPa": 0.39, "estimated_change_at_a_relaxed_volume_eV": {"barrier": 0.01}}, "notes_on_the_results": {"doubts": ["At the start, a host atom lies over 1 Å from its place in the hop of the host's own atom.", "At the end, a host atom lies over 1 Å from its place in the hop of the host's own atom."]}}, {"hop": 4, "cell": 3, "between_sites_of": "Mo", "barrier_eV": {"r²SCAN": 1.34, "PBEsol": 1.27, "RPBE": 1.27}, "end_over_start_eV": {"r²SCAN": 0.29, "PBEsol": -0.03, "RPBE": 0.41}, "substitution_energy_eV": {"r²SCAN": 1.2, "PBEsol": 1.19, "RPBE": 1.17}, "binding_to_the_vacancy_eV": {"r²SCAN": 0.28, "PBEsol": 0.23, "RPBE": 0.27}, "activation_over_the_host's_own_atom_eV": {"r²SCAN": -0.09, "PBEsol": -0.15, "RPBE": -0.08}, "barrier_of_the_host's_own_atom_eV": {"r²SCAN": 1.16, "PBEsol": 1.19, "RPBE": 1.07}, "vacancy's_formation_energy_with_no_guest_eV": {"PBEsol": 1.6, "RPBE": 0.71}, "log10_of_the_hop's_rate_per_s": {"100 °C": {"r²SCAN": -5.2, "PBEsol": -4.3, "RPBE": -4.2, "spread": 1.0}, "400 °C": {"r²SCAN": 3.1, "PBEsol": 3.6, "RPBE": 3.7, "spread": 0.6}}, "in_r²SCAN": {"with_no_vacancy": {"distance_from_the_site_Å": 0.0, "neighbours": {"Mo": {"count": 8, "shortest_Å": 2.62, "mean_Å": 2.91}, "N": {"count": 5, "shortest_Å": 1.96, "mean_Å": 2.14}}, "charge_e": 1.12, "volume_Å³": 13.8, "moment_μB": 0.0}, "at_the_start": {"neighbours": {"Mo": {"count": 7, "shortest_Å": 2.62, "mean_Å": 2.88}, "N": {"count": 5, "shortest_Å": 1.92, "mean_Å": 2.16}}, "charge_e": 1.23, "volume_Å³": 13.6, "moment_μB": 0.0, "atoms_near": "N -1.59 -0.26 1.04; N 1.27 -1.07 1.06; N -0.34 -1.39 -1.50; N 1.77 1.33 0.11; N -1.76 1.71 -0.91; Mo 0.50 2.17 -1.38; Mo -1.31 0.26 -2.36; Mo 0.26 -0.07 2.72; Mo -2.11 -1.69 -0.54; Mo -2.29 1.60 1.06; Mo 0.80 2.58 1.48; N 0.54 0.57 -3.08; Mo 2.74 0.07 1.73; N -1.52 -2.76 1.05"}, "at_the_top": {"neighbours": {"Mo": {"count": 5, "shortest_Å": 2.76, "mean_Å": 3.0}, "N": {"count": 4, "shortest_Å": 1.91, "mean_Å": 1.97}}, "charge_e": 1.54, "volume_Å³": 14.8, "moment_μB": 0.6, "cell's_moment_μB": 1.2, "moment's_size_in_each_method_μB": {"r²SCAN": 0.6, "PBEsol": 0.0, "RPBE": 0.3}, "atoms_near": "N 1.71 0.08 0.85; N -0.38 -0.61 -1.81; N -1.11 -1.52 0.63; N -0.92 1.07 1.44; Mo -2.37 -0.98 -1.02; Mo -0.87 1.31 -2.37; Mo 0.70 1.01 2.62; Mo -2.43 -0.37 1.85; N -1.40 2.77 -1.00; N 0.52 -3.23 -0.68; N 2.18 2.57 0.04; N 0.56 -1.01 3.22; Mo -2.04 2.63 0.85; Mo 2.36 -1.34 2.28; N 0.97 1.41 -3.13"}, "moving_most_across_the_top": "the guest", "at_the_end": {"neighbours": {"Mo": {"count": 6, "shortest_Å": 2.52, "mean_Å": 3.09}, "N": {"count": 5, "shortest_Å": 1.98, "mean_Å": 2.04}}, "charge_e": 1.75, "volume_Å³": 13.0, "moment_μB": 0.0}, "jump_Å": 2.84, "neighbours_left_behind": 9, "other_atoms_that_moved_over_1_Å": [], "band": [[0.0, 0.0], [0.2, 0.2], [0.8, 0.94], [1.1, 1.29], [1.7, 1.06], [2.2, 0.53], [2.5, 0.59], [2.4, 0.62], [2.4, 0.68], [2.5, 0.6], [2.8, 0.28]], "moved_with_spin": false, "rise_in_the_cell's_pressure_from_start_to_top_GPa": 0.33, "estimated_change_at_a_relaxed_volume_eV": {"barrier": 0.0}}}], "run_times": ["r²SCAN relaxations and elastic bands in our DFT code, for a hop into a vacancy, 8 runs (111 atoms): 49 to 84 s each on one H100.", "searches for lower electronic states, and single points in r²SCAN, PBEsol and RPBE, in our DFT code, 6 runs (111 to 112 atoms): 28 to 104 s each on one H200.", "a search for paths on the learned potential PET-MAD-S 1.6, 4 runs (111 atoms): 686 to 1,085 s each on 4 vCPUs (AMD EPYC).", "searches for lower electronic states, and single points in r²SCAN, PBEsol and RPBE, in our DFT code, 9 runs (111 to 112 atoms): 34 to 132 s each on one H100.", "r²SCAN relaxations in our DFT code, of a guest on the host's site, 4 runs (112 atoms): 116 to 172 s each on 8 vCPUs (AMD EPYC 9755).", "r²SCAN relaxation of an element's crystal in our DFT code, 2 runs (1 to 2 atoms): 9 to 13 s each on 8 vCPUs (AMD EPYC).", "PBEsol relaxation of an element's crystal in our DFT code, 2 runs (1 to 2 atoms): 7 to 9 s each on 8 vCPUs (AMD EPYC).", "RPBE relaxation of an element's crystal in our DFT code, 2 runs (1 to 2 atoms): 6 to 10 s each on 8 vCPUs (AMD EPYC)."]}